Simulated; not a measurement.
{"series": "Crystals in P2_13 with 4 Pd, 4 Sb and 4 X in the primitive cell: Hall coefficients", "what_changes": "the element X, and at times its site or the structure's type", "about": "These values are gathered from the members' own records, and the series may have further members that aren't given here. A pair of members is compared in the methods that have both. The methods disagree on it if two put it in opposite orders, each by more than any stated margin, and it's otherwise too close to tell if one is within that margin. Signs are counted likewise. A percentage is null where the mean size is within the margin. Agreement between methods doesn't show that they're right.", "quantities": [{"quantity": "the mean weak-field Hall coefficient at 295 K, for equal mean free paths, in 1e-10 m³/C", "methods_and_checks": ["Plane-wave PAW DFT, on perfect crystals at zero pressure, some of which may really be disordered, or stable only at another pressure or temperature. The main method is r²SCAN. Every method takes the main one's 0 K lattice. The transport is semiclassical, and the scattering isn't calculated: all states are assumed to have equal paths. The mean is a third of the Hall tensor's trace, and is negative for electrons. Our Hall coefficients missed their lab check, which was fixed beforehand for equal paths. In 15 nonmagnetic compounds at room temperature, two of them silicides and none an aluminide, the main method's differed from the measured ones by a median 59%, with one sign wrong, and 5 of 14 elements' signs were wrong too. For equal times the compounds' differed by 57%, with no sign wrong. With the phonons' own scattering they differed by 39%, with no sign wrong, in the 14 that gave a value. Most of the measurements are of films or were read off figures, and three doubtful ones were left out. Other studies of three of our worst misses, which we looked for only afterwards, differ from those used by up to tenfold and lie nearer to ours, so these figures may overstate our errors up to twofold."], "members": [{"member": "PdSbS (P2_13)", "note": "The mean Hall coefficient's sign depends on the scattering: r²SCAN's for equal paths is the opposite of that for equal times, and so may be wrong.", "r²SCAN": 8.06, "PBEsol": 6.93, "LAK": 9.68, "HSE06": 10.0, "r²SCAN with spin–orbit coupling": 7.62}, {"member": "PdSbSe (P2_13)", "note": "In HSE06 the program warned of a possible lower state, with a gap or unpaired spins, though true metals can get that warning too. None was searched for. The mean Hall coefficient's sign depends on the scattering: r²SCAN's for equal paths is the opposite of that for equal times, and so may be wrong.", "r²SCAN": 4.97, "PBEsol": 4.45, "LAK": 5.82, "HSE06": 6.3, "r²SCAN with spin–orbit coupling": 4.74}, {"member": "PdSbTe (P2_13)", "note": "In HSE06 the program warned of a possible lower state, with a gap or unpaired spins, though true metals can get that warning too. None was searched for. The mean Hall coefficient's sign depends on the scattering: r²SCAN's for equal paths is the opposite of that for equal times, and so may be wrong. In r²SCAN its bands' parts of the mean Hall coefficient for equal paths nearly cancel, so unequal scattering could change even its sign.", "r²SCAN": 0.876, "PBEsol": 0.509, "LAK": 1.06, "HSE06": 1.05, "r²SCAN with spin–orbit coupling": 0.903}], "agreement": {"margin": 0.05, "all methods": {"on_each_member's_sign": {"agree": 3, "disagree": 0}, "on_each_pair's_order": {"agree": 3, "disagree": 0}}, "PBEsol against r²SCAN": {"on_each_member's_sign": {"agree": 3, "disagree": 0}, "on_each_pair's_order": {"agree": 3, "disagree": 0}, "mean_difference": -0.672, "mean_absolute_difference_as_percent_of_the_mean_size": 14.5, "mean_absolute_difference_in_changes_between_members_as_percent_of_their_mean_size": 10.6}, "LAK against r²SCAN": {"on_each_member's_sign": {"agree": 3, "disagree": 0}, "on_each_pair's_order": {"agree": 3, "disagree": 0}, "mean_difference": 0.885, "mean_absolute_difference_as_percent_of_the_mean_size": 19.1, "mean_absolute_difference_in_changes_between_members_as_percent_of_their_mean_size": 20.0}, "HSE06 against r²SCAN": {"on_each_member's_sign": {"agree": 3, "disagree": 0}, "on_each_pair's_order": {"agree": 3, "disagree": 0}, "mean_difference": 1.15, "mean_absolute_difference_as_percent_of_the_mean_size": 24.8, "mean_absolute_difference_in_changes_between_members_as_percent_of_their_mean_size": 24.6}, "r²SCAN with spin–orbit coupling against r²SCAN": {"on_each_member's_sign": {"agree": 3, "disagree": 0}, "on_each_pair's_order": {"agree": 3, "disagree": 0}, "mean_difference": -0.214, "mean_absolute_difference_as_percent_of_the_mean_size": 5.0, "mean_absolute_difference_in_changes_between_members_as_percent_of_their_mean_size": 6.5}}}, {"quantity": "the mean weak-field Hall coefficient at 295 K, for equal relaxation times, in 1e-10 m³/C", "methods_and_checks": ["Plane-wave PAW DFT, on perfect crystals at zero pressure, some of which may really be disordered, or stable only at another pressure or temperature. The main method is r²SCAN. Every method takes the main one's 0 K lattice. The transport is semiclassical, and the scattering isn't calculated: all states are assumed to have equal times. The mean is a third of the Hall tensor's trace, and is negative for electrons. Our Hall coefficients missed their lab check, which was fixed beforehand for equal paths. In 15 nonmagnetic compounds at room temperature, two of them silicides and none an aluminide, the main method's differed from the measured ones by a median 59%, with one sign wrong, and 5 of 14 elements' signs were wrong too. For equal times the compounds' differed by 57%, with no sign wrong. With the phonons' own scattering they differed by 39%, with no sign wrong, in the 14 that gave a value. Most of the measurements are of films or were read off figures, and three doubtful ones were left out. Other studies of three of our worst misses, which we looked for only afterwards, differ from those used by up to tenfold and lie nearer to ours, so these figures may overstate our errors up to twofold."], "members": [{"member": "PdSbS (P2_13)", "note": "The mean Hall coefficient's sign depends on the scattering: r²SCAN's for equal paths is the opposite of that for equal times, and so may be wrong.", "r²SCAN": -10.7, "PBEsol": -9.46, "LAK": -9.9, "HSE06": -9.66, "r²SCAN with spin–orbit coupling": -11.5}, {"member": "PdSbSe (P2_13)", "note": "In HSE06 the program warned of a possible lower state, with a gap or unpaired spins, though true metals can get that warning too. None was searched for. The mean Hall coefficient's sign depends on the scattering: r²SCAN's for equal paths is the opposite of that for equal times, and so may be wrong.", "r²SCAN": -8.24, "PBEsol": -6.06, "LAK": -9.91, "HSE06": -8.62, "r²SCAN with spin–orbit coupling": -8.53}, {"member": "PdSbTe (P2_13)", "note": "In HSE06 the program warned of a possible lower state, with a gap or unpaired spins, though true metals can get that warning too. None was searched for. The mean Hall coefficient's sign depends on the scattering: r²SCAN's for equal paths is the opposite of that for equal times, and so may be wrong. In r²SCAN its bands' parts of the mean Hall coefficient for equal paths nearly cancel, so unequal scattering could change even its sign.", "r²SCAN": -2.28, "PBEsol": -1.75, "LAK": -2.46, "HSE06": -2.11, "r²SCAN with spin–orbit coupling": -2.46}], "agreement": {"margin": 0.05, "all methods": {"on_each_member's_sign": {"agree": 3, "disagree": 0}, "on_each_pair's_order": {"agree": 2, "disagree": 0, "too_close_to_tell": 1}}, "PBEsol against r²SCAN": {"on_each_member's_sign": {"agree": 3, "disagree": 0}, "on_each_pair's_order": {"agree": 3, "disagree": 0}, "mean_difference": 1.32, "mean_absolute_difference_as_percent_of_the_mean_size": 18.6, "mean_absolute_difference_in_changes_between_members_as_percent_of_their_mean_size": 19.6}, "LAK against r²SCAN": {"on_each_member's_sign": {"agree": 3, "disagree": 0}, "on_each_pair's_order": {"agree": 2, "disagree": 0, "too_close_to_tell": 1}, "mean_difference": -0.35, "mean_absolute_difference_as_percent_of_the_mean_size": 12.5, "mean_absolute_difference_in_changes_between_members_as_percent_of_their_mean_size": 29.3}, "HSE06 against r²SCAN": {"on_each_member's_sign": {"agree": 3, "disagree": 0}, "on_each_pair's_order": {"agree": 3, "disagree": 0}, "mean_difference": 0.277, "mean_absolute_difference_as_percent_of_the_mean_size": 7.5, "mean_absolute_difference_in_changes_between_members_as_percent_of_their_mean_size": 16.9}, "r²SCAN with spin–orbit coupling against r²SCAN": {"on_each_member's_sign": {"agree": 3, "disagree": 0}, "on_each_pair's_order": {"agree": 3, "disagree": 0}, "mean_difference": -0.423, "mean_absolute_difference_as_percent_of_the_mean_size": 6.0, "mean_absolute_difference_in_changes_between_members_as_percent_of_their_mean_size": 7.4}}}, {"quantity": "the transverse magnetoresistance at 295 K, in 10 T and for a path of 10 nm, in %", "methods_and_checks": ["Plane-wave PAW DFT, on perfect crystals at zero pressure, some of which may really be disordered, or stable only at another pressure or temperature. The main method is r²SCAN. Every method takes the main one's 0 K lattice. The transport is semiclassical, and the scattering isn't calculated: all states are assumed to have equal paths. It's a mean over three axes at right angles, and has no lab check."], "members": [{"member": "PdSbS (P2_13)", "r²SCAN": 1.7, "PBEsol": 2.0, "LAK": 1.4, "HSE06": 1.5, "r²SCAN with spin–orbit coupling": 2.1}, {"member": "PdSbSe (P2_13)", "note": "In HSE06 the program warned of a possible lower state, with a gap or unpaired spins, though true metals can get that warning too. None was searched for.", "r²SCAN": 1.8, "PBEsol": 1.8, "LAK": 1.7, "HSE06": 1.8, "r²SCAN with spin–orbit coupling": 2.0}, {"member": "PdSbTe (P2_13)", "note": "In HSE06 the program warned of a possible lower state, with a gap or unpaired spins, though true metals can get that warning too. None was searched for.", "r²SCAN": 1.3, "PBEsol": 1.4, "LAK": 1.3, "HSE06": 1.3, "r²SCAN with spin–orbit coupling": 1.9}], "agreement": {"margin": 0.01, "all methods": {"on_each_member's_sign": {"agree": 3, "disagree": 0}, "on_each_pair's_order": {"agree": 2, "disagree": 1}}, "PBEsol against r²SCAN": {"on_each_member's_sign": {"agree": 3, "disagree": 0}, "on_each_pair's_order": {"agree": 2, "disagree": 1}, "mean_difference": 0.133, "mean_absolute_difference_as_percent_of_the_mean_size": 8.3, "mean_absolute_difference_in_changes_between_members_as_percent_of_their_mean_size": 60.0}, "LAK against r²SCAN": {"on_each_member's_sign": {"agree": 3, "disagree": 0}, "on_each_pair's_order": {"agree": 3, "disagree": 0}, "mean_difference": -0.133, "mean_absolute_difference_as_percent_of_the_mean_size": 8.3, "mean_absolute_difference_in_changes_between_members_as_percent_of_their_mean_size": 60.0}, "HSE06 against r²SCAN": {"on_each_member's_sign": {"agree": 3, "disagree": 0}, "on_each_pair's_order": {"agree": 3, "disagree": 0}, "mean_difference": -0.0667, "mean_absolute_difference_as_percent_of_the_mean_size": 4.2, "mean_absolute_difference_in_changes_between_members_as_percent_of_their_mean_size": 40.0}, "r²SCAN with spin–orbit coupling against r²SCAN": {"on_each_member's_sign": {"agree": 3, "disagree": 0}, "on_each_pair's_order": {"agree": 2, "disagree": 1}, "mean_difference": 0.4, "mean_absolute_difference_as_percent_of_the_mean_size": 25.0, "mean_absolute_difference_in_changes_between_members_as_percent_of_their_mean_size": 80.0}}}]}